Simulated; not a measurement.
{"formula": "Au2PoS", "space_group": "Cm", "property": "band gap", "method": {"name": "HSE06, without phonons or spin–orbit coupling, but for the values that name the coupling", "program": "dft", "known_error": "In our tests HSE06 closed several narrow gaps, of up to 0.3 eV, and an optical one of 0.75 eV. A zero can also be false where the real crystal has a lower symmetry."}, "notes": ["The calculation keeps the crystal's symmetry, so it could miss a gap that needs orbitals or charges to order, or atoms to pair.", "The remaining notes are on the crystal's structure and ground state.", "Nearly all the compounds of Po from which the hull is built are copies of like elements' compounds, so a missing competing phase is likelier than usual."], "structure": {"cell": {"a": 8.212, "b": 3.832, "c": 6.528, "beta": 107.92}, "sites": [["Au", "2a", 0, 0, 0], ["Au", "2a", 0.5049, 0, 0.5474], ["Po", "2a", 0.6887, 0, 0.2702], ["S", "2a", 0.3486, 0, 0.7926]], "relaxed_in": "r²SCAN+rVV10", "starting_structure": "a guess, made by putting other elements into another crystal's structure, with its cell estimated from like compounds, by learned potentials and a fit to DFT's volumes"}, "values": {"band_gap_eV": 0.0, "band_gap_with_spin_orbit_eV": 0.0}, "ground_state": {"method": "r²SCAN+rVV10", "program": "dft", "energy_above_hull_meV_per_atom": 46, "band_gap_eV": 0.0, "band_gap_with_spin_orbit_eV": 0.0, "magnetic_order": "none"}, "notes_on_the_results": {"notes": ["The valence and conduction bands overlap, by at least 0.34 eV.", "When HSE06 is made self-consistent with spin–orbit coupling, any gap is still under 0.05 eV."]}, "run_times": {"this_property": ["HSE06 single point with band energies (4 atoms, 192 k-points, bands at 12 k-points): 30 s on 16 vCPUs (Intel Xeon).", "HSE06+SOC single point with band energies (4 atoms, 192 k-points, bands at 4 k-points): 5.4 min on 16 vCPUs (Intel Xeon).", "Together these used 94 vCPU-minutes."]}}